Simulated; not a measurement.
{"formula": "RbAgAc2F8", "space_group": "Pmmm", "property": "relaxed structure and formation energy", "method": {"name": "r²SCAN", "program": "dft", "known_error": "On oxides and halides in our tests, it missed measured formation enthalpies by 0.07 eV per atom and volumes by 1% on average."}, "notes": ["The values with spin–orbit coupling rest on a further run, with no atom moved. All the others leave it out.", "The hull is built from a list of measured and predicted phases of these elements, in the same method. Most of those were relaxed by a learned potential and then loosely by DFT, which in a few left the potential's cell as it was.", "In our tests the cohesive energies of 22 transition metals missed by 0.4 eV per atom on average, and a compound carries its elements' errors in proportion.", "A label such as F1 counts that element's sites, in the structure's order.", "The formation energy is relative to bcc Rb, fcc Ag, fcc Ac and F₂ molecules.", "Our list of phases has no other structure of this formula, so none was compared.", "Actinium has no stable isotope, so this crystal is radioactive.", "r²SCAN puts Cu's and Ag's filled d levels too high, so such a compound's gap is typically 1 to 2 eV too narrow, and can close.", "With spin–orbit coupling a gap in r²SCAN is usually too narrow, so it needn't be nearer the real one than the gap without."], "values": {"formation_energy_eV_per_atom": -3.671, "energy_above_hull_meV_per_atom": 67, "cohesive_energy_eV_per_atom": 5.15, "band_gap_eV": 3.85, "gap_is_direct": true, "least_direct_gap_eV": 3.85, "density_g_per_cm3": 6.06, "volume_Å3_per_atom": 18.25, "magnetic_order": "none", "formation_energy_with_spin_orbit_eV_per_atom": -3.667, "band_gap_with_spin_orbit_eV": 3.69, "least_direct_gap_with_spin_orbit_eV": 3.69, "dimensions_of_bonding": 3, "is_polar": false, "nearest_neighbours_Å": {"Ac–F": 2.51, "Ag–F": 2.62, "Rb–F": 2.75}, "neighbours": {"Rb": "8 F (4 at 2.75 and 4 at 2.80 Å) [RbF₈ cube]", "Ag": "8 F (4 at 2.62 and 4 at 2.68 Å) [AgF₈ cube]", "Ac": "8 F (2 at 2.51 and 6 at 2.52 Å) [AcF₈ cube]", "F1": "2 Ac at 2.52 Å and 2 Rb at 2.75 Å", "F2": "2 Ac at 2.51 Å and 2 Ag at 2.68 Å", "F3": "2 Ac at 2.52 Å, 1 Ag at 2.62 Å and 1 Rb at 2.80 Å"}, "lowest_mixture_of_other_formulas": [{"formula": "RbAcF4", "space_group": "Pnma", "share_of_atoms": 0.417, "formation_energy_eV_per_atom": -4.036, "structure_is_by_analogy": true}, {"formula": "AcF3", "space_group": "P6_3cm", "share_of_atoms": 0.389, "formation_energy_eV_per_atom": -4.577, "structure_is_by_analogy": true}, {"formula": "Ag5F4", "space_group": "C2/m", "share_of_atoms": 0.125, "formation_energy_eV_per_atom": -1.064, "structure_is_from": "our own calculations"}, {"formula": "RbAgF3", "space_group": "I4/mcm", "share_of_atoms": 0.069, "formation_energy_eV_per_atom": -2.067, "structure_is_from": "the Materials Project"}], "energy_above_that_mixture_meV_per_atom": 67}, "structure": {"cell": {"a": 4.234, "b": 6.137, "c": 8.428}, "sites": [["Rb", "1a", 0, 0, 0], ["Ag", "1c", 0, 0, 0.5], ["Ac", "2t", 0.5, 0.5, 0.2553], ["F", "2o", 0.5, 0.2851, 0], ["F", "2p", 0.5, 0.2673, 0.5], ["F", "4u", 0, 0.2766, 0.2635]], "relaxed_in": "r²SCAN", "before_relaxation": {"source": "a calculated one from the Alexandria database", "space_group": "P2/m", "cell": {"a": 6.311, "b": 4.271, "c": 8.467, "beta": 92.66}, "sites": [["Rb", "1a", 0, 0, 0], ["Ag", "1c", 0, 0, 0.5], ["Ac", "2n", 0.4861, 0.5, 0.7454], ["F", "2m", 0.2554, 0, 0.7286], ["F", "2m", 0.3089, 0, 0.2497], ["F", "2n", 0.2752, 0.5, 0.4871], ["F", "2n", 0.2875, 0.5, 0.9961]]}}, "notes_on_the_results": {"notes": ["DFT reaches this structure both by itself and after a learned potential has taken the relaxation's first steps. No distortion of lower symmetry was looked for, except any that an order of spins or orbitals brings, so the crystal may be unstable against one.", "The crystal's relaxation began in space group P2/m with 12 atoms in the primitive cell, and ended within 0.03 Å of the higher symmetry of space group Pmmm.", "Through its 8 F, Ag shares edges with 2 Ag and 8 Ac. Through its 8 F, Ac shares edges with 4 Ag and 4 Ac. That count leaves out Rb.", "No moments survive from a start with parallel spins.", "The band gap is direct, at Γ."]}, "run_times": {"relaxation_and_ground_state": ["The learned potential PET-MAD, first guess at the structure, which DFT may not use (12 atoms): 12 s on 4 vCPUs (Intel Xeon).", "r²SCAN single point, 3 runs (12 atoms): from 21 s (32 k-points) to 59 s (48 k-points, spin-polarised) on 4 vCPUs (Intel Xeon), summing to 2.0 min.", "r²SCAN relaxation, 4 runs (12 atoms): from 34 s (32 k-points, 4 steps) to 1.8 min (48 k-points, 8 steps) on 4 vCPUs (Intel Xeon), summing to 5.0 min.", "r²SCAN relaxation (12 atoms, 192 k-points, 2 steps): 27 s on 16 vCPUs (Intel Xeon).", "r²SCAN single point with band energies (12 atoms, 48 k-points, bands at 113 k-points): 13 s on 16 vCPUs (Intel Xeon).", "r²SCAN single point with band energies (12 atoms, 48 k-points, bands at 22 k-points): 21 s on 4 vCPUs (Intel Xeon).", "r²SCAN+SOC single point with band energies, 2 runs (12 atoms, 32 k-points): 31 s (bands at 13 k-points) and 2.9 min (with a search for the band edges over many further k-points) on 16 vCPUs (Intel Xeon).", "Together these used 96 vCPU-minutes."]}}